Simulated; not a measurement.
{"formula": "Sr2YSbO6", "space_group": "R-3", "property": "band gap", "method": {"name": "HSE06, without phonons or spin–orbit coupling, but for the values that name the coupling", "program": "dft", "known_error": "In our tests on crystals other than halides to which it gave 4 to 6 eV, HSE06 missed 14 measured band gaps by 0.4 eV on average, nearly always too narrow, and 28 edges of absorption by as much, either way."}, "notes": ["The change that spin–orbit coupling makes to the gap is from HSE06 made self-consistent with it.", "Coordinates of k are in the reciprocal axes of the conventional cell."], "caution": "The crystal's structure or ground state is in some doubt; see the notes after the results.", "values": {"band_gap_eV": 5.73, "gap_type": "indirect", "valence_top_at": "zone-boundary point k = (0, 0.5, 1)", "conduction_bottom_at": "Γ", "least_direct_gap_eV": 5.89, "least_direct_gap_at": "Γ", "band_gap_with_spin_orbit_eV": 5.73, "least_direct_gap_with_spin_orbit_eV": 5.89}, "structure": {"cell": {"a": 5.874, "c": 14.157}, "sites": [["Sr", "6c", 0, 0, 0.254], ["Y", "3a", 0, 0, 0], ["Sb", "3b", 0, 0, 0.5], ["O", "18f", 0.0233, 0.4427, 0.2471]], "relaxed_in": "r²SCAN", "starting_structure": "a calculated one from the Alexandria database"}, "ground_state": {"method": "r²SCAN", "program": "dft", "energy_above_hull_meV_per_atom": 7, "band_gap_eV": 4.77, "band_gap_with_spin_orbit_eV": 4.77, "magnetic_order": "none"}, "notes_on_the_results": {"notes": ["The remaining notes are on the crystal's structure and ground state.", "The crystal lies 7 meV per atom above another structure of this formula, one from the Materials Project in space group P2_1/c."]}, "run_times": {"this_property": ["HSE06 single point with band energies, 2 runs (10 atoms): 8 s (3×3×3 k-mesh, bands at 1 k-point) and 15 s (50 k-points, bands at 4 k-points) on 16 vCPUs (AMD EPYC).", "HSE06+SOC single point with band energies (10 atoms, 3×3×3 k-mesh, bands at 1 k-point): 32 s on 16 vCPUs (AMD EPYC).", "Together these used 15 vCPU-minutes."]}}